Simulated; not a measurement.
{"formula": "Au4Ga4Sn3", "space_group": "Immm", "property": "orbital make-up of the electronic states", "method": {"name": "r²SCAN, with Löwdin's projections of the states", "program": "our DFT code", "known_error": "In our tests on 61 crystals, our DFT code and VASP agreed within 0.05 eV on a centre and 1 point on a share nine times in ten, but another choice of orbitals often changes a share by 10 to 60% of itself, and typically moves a centre by 0.1 eV, or by 0.3 for an early metal's d and 0.7 for a metal's p."}, "notes": ["Our DFT code projects the states on free atoms' orbitals, made orthogonal by Löwdin's method, and our own script averages over energy, so counts and shares are approximate.", "A shell's centre is the mean energy of the middle 80% of its filled states, over all its element's atoms, and its marks are the means around their 10% and 90% points. Its count includes its share of the bonds, so a formally empty shell has one too.", "Energies are from the Fermi level, and states are counted down to −12 eV, or −17 for Ga 4s, Ga 4p, Sn 5s and Sn 5p. A shell may have gaps between its marks, so its centre is a mean and needn't be a level. Weight in a distant band can pull a mark far out, and the centre too.", "Densities of states are of both spins, and are converged to about 5%, except beside narrow peaks and in dips. Those at the Fermi level are averaged over about 0.1 eV, so beside a steep edge they take in its tail.", "The rest of the states lies in shells that aren't named, such as most elements' outer s, or in no orbital, as between the atoms. Most metals' empty p shells aren't projected on, so their neighbours' counts and shares take in part of that weight.", "These states are calculated without spin–orbit coupling, which would split Au 5d and Sn 5p.", "The remaining notes are on the crystal's structure and ground state.", "r²SCAN puts grey tin, the reference for Sn, about 0.1 eV per atom too far below white tin, the metal (against the real difference in Mehl et al., arXiv:2010.07168). So a metal's formation energy can be about 0.1 eV too high for each Sn atom, as our fit to measured intermetallics also finds, with a wide scatter. That changes its energy above the hull only where elemental Sn is a competing phase."], "values": {"filled_shells": {"Au 5d": {"electrons_per_atom": 9.5, "centre_eV": -5.19, "lower_mark_eV": -6.5, "upper_mark_eV": -3.7}, "Ga 4s": {"electrons_per_atom": 1.3, "centre_eV": -6.12, "lower_mark_eV": -9.8, "upper_mark_eV": -1.3}, "Ga 4p": {"electrons_per_atom": 2.1, "centre_eV": -4.1, "lower_mark_eV": -8.8, "upper_mark_eV": -0.6}, "Sn 5s": {"electrons_per_atom": 1.7, "centre_eV": -6.47, "lower_mark_eV": -9.9, "upper_mark_eV": -1.8}, "Sn 5p": {"electrons_per_atom": 2.3, "centre_eV": -3.64, "lower_mark_eV": -8.1, "upper_mark_eV": -0.5}}, "states_at_the_fermi_level_per_eV_per_atom": 0.39, "mean_states_per_eV_per_atom_in_ranges_from_the_fermi_level": {"−1.5 to 0 eV": 0.38, "−0.3 to 0 eV": 0.35, "0 to 0.3 eV": 0.37, "0 to 1.5 eV": 0.36}, "shares_at_the_fermi_level_percent": {"Sn 5p": 35, "Ga 4p": 30, "Ga 4s": 11, "Au 5d": 8, "Sn 5s": 5, "the rest": 11}, "states_at_the_fermi_level_per_eV_per_atom_of_its_element": {"Au 5d": 0.088, "Ga 4s": 0.12, "Ga 4p": 0.32, "Sn 5s": 0.075, "Sn 5p": 0.5}}, "structure": {"cell": {"a": 3.86, "b": 8.04, "c": 14.372}, "sites": [["Au", "4g", 0, 0.2245, 0], ["Au", "4i", 0, 0, 0.2793], ["Ga", "8l", 0, 0.2909, 0.1767], ["Sn", "2c", 0.5, 0.5, 0], ["Sn", "4j", 0.5, 0, 0.1059]], "relaxed_in": "r²SCAN", "starting_structure": "a calculated one from the Alexandria database"}, "ground_state": {"method": "r²SCAN", "program": "our DFT code", "energy_above_hull_meV_per_atom": 101, "magnetic_order": "none"}, "notes_on_the_results": {"notes": ["Within 1.5 eV of the Fermi level the density of states, per eV and atom and averaged over about 0.1 eV, is highest (0.43) at +1.45 eV. Within 1.5 eV of the Fermi level it is lowest (0.31) at +0.45 eV."]}, "run_times": {"this_property": ["Our DFT code, r²SCAN single point with density of states (11 atoms, 10×10×10 k-mesh, 18×18×18 k-mesh for the density of states): 1.7 min on 16 vCPUs (AMD EPYC)."]}}